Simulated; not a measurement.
{"formula": "Sr2ZnRhO6", "space_group": "I4/m", "property": "electric field gradients and quadrupole couplings", "method": {"name": "r²SCAN", "program": "dft", "known_error": "In our tests on 74 crystals, none a known magnet or with a U, 83 quadrupole couplings lay typically 10% from the measured ones, but small ones can be far off, and in four salts with nearly degenerate d orbitals Fe's Mössbauer splittings were mostly 1.6 to 3 times too large."}, "notes": ["The gradients are for atoms at rest. Vzz is the tensor's principal value of largest size. A coupling is the size of eQVzz/h, for the isotope's tabulated quadrupole moment Q (Stone, IAEA, INDC(NDS)-0833, 2021). A site's number counts its element's sites in the structure's order.", "The gradients are those of the magnetic state, whose order, uneven filling of the orbitals or slight distortion can give a site a gradient or an asymmetry that the structure's symmetry forbids. Where it makes a site's atoms differ, the largest is given. An NQR line leaves out the hyperfine field of that order, which would split it.", "The remaining notes are on the crystal's structure and ground state.", "r²SCAN can choose the wrong magnetic order, or give one to a crystal that really has none."], "caution": "The crystal's structure or ground state is in some doubt; see the notes after the results.", "structure": {"cell": {"a": 5.521, "c": 8.014}, "sites": [["Sr", "4d", 0, 0.5, 0.25], ["Zn", "2a", 0, 0, 0], ["Rh", "2b", 0, 0, 0.5], ["O", "4e", 0, 0, 0.2591], ["O", "8h", 0.2153, 0.2998, 0]], "relaxed_in": "r²SCAN", "starting_structure": "a calculated one from the Open Quantum Materials Database"}, "values": {"sites": {"Sr": {"Vzz_1e21_V_per_m2": -4.11, "asymmetry": 0.0, "isotope": "87Sr", "quadrupole_coupling_size_MHz": 30.3, "highest_NQR_line_MHz": 5.05}, "Zn": {"Vzz_1e21_V_per_m2": 1.38, "asymmetry": 0.0, "Vzz_axis": "along c (towards a neighbouring O)", "isotope": "67Zn", "quadrupole_coupling_size_MHz": 4.08, "highest_NQR_line_MHz": 1.22}, "Rh": {"Vzz_1e21_V_per_m2": 1.49, "asymmetry": 0.0}, "O1": {"Vzz_1e21_V_per_m2": 9.68, "asymmetry": 0.0, "isotope": "17O", "quadrupole_coupling_size_MHz": 5.99, "highest_NQR_line_MHz": 1.8}, "O2": {"Vzz_1e21_V_per_m2": 9.54, "asymmetry": 0.03, "isotope": "17O", "quadrupole_coupling_size_MHz": 5.9, "highest_NQR_line_MHz": 1.77}}}, "ground_state": {"method": "r²SCAN", "program": "dft", "energy_above_hull_meV_per_atom": 0, "magnetic_order": "antiferromagnetic"}, "notes_on_the_results": {"notes": ["The remaining notes are on the crystal's structure and ground state.", "Without a U, the gap in r²SCAN of a compound with moments on an open d shell can be several times too narrow.", "The ground state leaves out spin–orbit coupling, which is strong on Rh, and can change or remove the moments, and with them the order and any gap."]}, "run_times": {"this_property": ["r²SCAN single point with electric field gradients (20 atoms, 150 k-points, spin-polarised): 24 s on 16 vCPUs (Intel Xeon)."]}}